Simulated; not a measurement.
{"formula": "KZnF3", "space_group": "Pm-3m", "property": "relaxed structure and ground state", "method": {"name": "optB88-vdW", "program": "VASP 6.6.1", "in_general": "The crystal is relaxed with density functional theory in VASP, a plane-wave PAW code, using optB88-vdW, a nonlocal van der Waals functional, with spin. DFT starts from a learned potential's guess (PET-MAD or PET-OMat) where that lies near the starting structure, and from the starting structure too where the guess goes far. A few collinear magnetic orders are tried wherever a moment survives, and the relaxation keeps the starting symmetry unless such an order lowers it. All this is at 0 K, for perfectly ordered crystals, without zero-point energy, spin–orbit coupling or a Hubbard U. VASP gives the energies, forces and stresses, and our own optimiser moves the atoms and the cell, with the stress corrected for the finite cutoff."}, "structure": {"cell": {"a": 4.082}, "sites": [["K", "1a", 0, 0, 0], ["Zn", "1b", 0.5, 0.5, 0.5], ["F", "3c", 0, 0.5, 0.5]], "relaxed_in": "optB88-vdW", "starting_structure": "a measured one from the Crystallography Open Database", "before_relaxation": {"space_group": "Pm-3m", "cell": {"a": 4.05}, "sites": [["K", "1a", 0, 0, 0], ["Zn", "1b", 0.5, 0.5, 0.5], ["F", "3c", 0, 0.5, 0.5]]}}, "values": {"volume_Å3_per_atom": 13.6, "density_g_per_cm3": 3.94, "formation_energy_eV_per_atom": -2.765, "band_gap_eV": 3.85, "least_direct_gap_eV": 5.51, "magnetic_order": "none"}, "measured": ["Measured at an unlisted temperature: a = 4.050 Å (Wyckoff, The Structure of Crystals, second edition, 1931; COD 5910077). Cells that old were often given in kX units, and so may be 0.2% too short. The relaxed volume is 2.4% larger."], "notes_on_the_results": {"notes": ["Relaxed KZnF₃: space group Pm-3m, 5 atoms in the primitive cell, 13.60 Å³ per atom, 3.94 g/cm³", "Neighbours: K has 12 F at 2.89 Å [KF₁₂ cuboctahedron]. Zn has 6 F at 2.04 Å [ZnF₆ octahedron]. F has 2 Zn at 2.04 Å (180° apart) and 4 K at 2.89 Å. The shortest K–Zn distance is 3.53 Å.", "Formation energy: −2.765 eV per atom, from bcc K (space group Im-3m), hcp Zn (space group P6_3/mmc) and F₂ molecules.", "Magnetism: no moments survive from a start with parallel spins.", "Band gap (optB88-vdW): 3.85 eV, indirect, from R to Γ. The least direct gap is 5.51 eV, at Γ."]}, "run_times": {"this_calculation": ["VASP, optB88-vdW single point, 2 runs (5 atoms): 18 s (250 k-points) and 20 s (5×5×5 k-mesh, spin-polarised, light settings) on 16 vCPUs (AMD EPYC).", "The learned potential PET-OMat, finite-difference Hessian to precondition DFT's relaxation (5 atoms): 9 s on 4 vCPUs (AMD EPYC).", "VASP, optB88-vdW relaxation (5 atoms, 5×5×5 k-mesh, 3 steps): 32 s on 16 vCPUs (AMD EPYC).", "VASP, optB88-vdW single point with band energies (5 atoms, 128 k-points, bands at 52 k-points): 27 s on 16 vCPUs (AMD EPYC).", "Together these used 26 vCPU-minutes."]}}